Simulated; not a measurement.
{"formula": "Co6NiPd", "space_group": "C2/m", "property": "relaxed structure and formation energy", "method": {"name": "r²SCAN", "program": "dft", "known_error": "On magnetic metals in our tests, it missed measured formation enthalpies by 0.08 eV per atom and volumes by 2% on average. Its competing phases and elements may have used any of our builds. Put on one zero, their energies agreed within 0.13 meV per atom in nine of ten, but about one magnetic run in fifty ended in another state."}, "notes": ["A learned potential took the relaxation's first steps, and DFT finished it. No distortion of lower symmetry was looked for, except any that an order of spins or orbitals brings, so the crystal may be unstable against one.", "The hull is built from a list of measured and predicted phases of these elements, in the same method. Most of those were relaxed by a learned potential and then loosely by DFT, which in a few left the potential's cell as it was.", "In our tests the cohesive energies of 22 transition metals missed by 0.4 eV per atom on average, and a compound carries its elements' errors in proportion.", "The states at the Fermi level are averaged over about 0.1 eV.", "A label such as Co1 counts that element's sites, in the structure's order.", "The formation energy is relative to ferromagnetic fcc Co (lower in r²SCAN than its usual form), ferromagnetic fcc Ni and fcc Pd (ferromagnetic in r²SCAN, unlike the real metal; the moments lower that metal by about 10 meV per Pd atom).", "Our list of phases has no other structure of this formula, so none was compared.", "r²SCAN puts the magnetic metals Cr, Fe and Co too low in energy beside many of their compounds, so one that has been made can seem unstable, most of all where that element is among its competing phases. In our tests, the formation energies of CoSb, Co₂P, Zr₂Co, HfCo₂, FeGe, FeSi and Cr₃Si lay about 0.1 to 0.2 eV per atom above measured ones, but those of Pt's alloys with Cr or Fe (CrPt₃, FePt, FePt₃ and Fe₃Pt) lay about as far below.", "r²SCAN can give a metal moments that are too large, or that the real one lacks, and can choose the wrong order."], "structure": {"cell": {"a": 7.909, "b": 3.586, "c": 7.182, "beta": 116.82}, "sites": [["Co", "4i", 0.2444, 0, 0.3619], ["Co", "4i", 0.2541, 0, 0.8841], ["Co", "4i", 0.4976, 0, 0.7576], ["Ni", "2a", 0, 0, 0], ["Pd", "2c", 0, 0, 0.5]], "relaxed_in": "r²SCAN", "before_relaxation": {"source": "a calculated one from the Alexandria database", "space_group": "C2/m", "cell": {"a": 7.977, "b": 3.593, "c": 7.225, "beta": 116.7}, "sites": [["Co", "4i", 0.2436, 0, 0.3629], ["Co", "4i", 0.2549, 0, 0.8832], ["Co", "4i", 0.4982, 0, 0.7585], ["Ni", "2a", 0, 0, 0], ["Pd", "2c", 0, 0, 0.5]]}}, "values": {"formation_energy_eV_per_atom": 0.033, "energy_above_hull_meV_per_atom": 48, "cohesive_energy_eV_per_atom": 4.61, "band_gap_eV": 0.0, "states_at_fermi_level_per_eV_per_atom": 0.62, "unenhanced_sommerfeld_coefficient_mJ_per_K2_per_mol_of_atoms": 1.45, "density_g_per_cm3": 9.48, "volume_Å3_per_atom": 11.36, "magnetic_order": "ferromagnetic", "kind_of_order_is_decided_in_this_method": true, "net_moment_μB_per_formula_unit": 12.35, "dimensions_of_bonding": 3, "is_polar": false, "nearest_neighbours_Å": {"Co–Co": 2.43, "Co–Ni": 2.44, "Co–Pd": 2.54}, "neighbours": {"Co1": "1 Ni at 2.44 Å, 8 Co at 2.48 to 2.65 Å and 3 Pd at 2.54 Å [cuboctahedron]", "Co2": "8 Co at 2.43 to 2.55 Å, 3 Ni at 2.50 Å and 1 Pd at 2.58 Å [cuboctahedron]", "Co3": "8 Co at 2.43 to 2.64 Å, 2 Ni at 2.49 Å and 2 Pd at 2.58 Å [cuboctahedron]", "Ni": "12 Co (2 at 2.44, 4 at 2.49 and 6 at 2.50 Å) [cuboctahedron]", "Pd": "12 Co (6 at 2.54 and 6 at 2.58 Å) [cuboctahedron]"}, "shortest_distances_of_other_pairs_Å": {"Ni–Ni": 3.59, "Pd–Pd": 3.59, "Ni–Pd": 3.59}, "lowest_mixture_of_other_formulas": [{"formula": "Co3Ni", "space_group": "P6_3/mmc", "share_of_atoms": 0.5, "formation_energy_eV_per_atom": -0.021, "structure_is_from": "the Materials Project"}, {"formula": "Co", "share_of_atoms": 0.312}, {"formula": "CoPd2", "space_group": "I4/mmm", "share_of_atoms": 0.188, "formation_energy_eV_per_atom": -0.025, "structure_is_from": "Alexandria"}], "energy_above_that_mixture_meV_per_atom": 48}, "run_times": {"relaxation_and_ground_state": ["The learned potential PET-OMat, first guess at the structure, which DFT may not use (8 atoms): 7 s on 4 vCPUs (AMD EPYC).", "r²SCAN single point, 2 runs (8 atoms): 14 s (480 k-points, light settings) and 18 s (120 k-points, spin-polarised) on 4 vCPUs (AMD EPYC).", "r²SCAN single point, 41 runs (spin-polarised): from 10 s (8 atoms, 480 k-points, light settings) to 2.2 min (16 atoms, 576 k-points) on 16 vCPUs (AMD EPYC), summing to 23 min.", "r²SCAN relaxation, 6 runs (spin-polarised): from 21 s (8 atoms, 480 k-points, 6 steps) to 3.5 min (16 atoms, 240 k-points, 11 steps) on 16 vCPUs (AMD EPYC), summing to 8.2 min.", "r²SCAN single point with band energies, 2 runs (8 atoms, 1,024 k-points, bands at 318 k-points, spin-polarised): 22 to 33 s each on 16 vCPUs (AMD EPYC).", "Together these used 8.5 vCPU-hours."]}}